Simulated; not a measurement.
{"formula": "FeTiTe2", "space_group": "Pmna", "property": "band gap", "method": {"name": "HSE06, without phonons or spin–orbit coupling", "program": "dft", "known_error": "In our tests HSE06 left no gap in two magnets that are measured to have one of about 1 eV or more."}, "notes": ["The calculation keeps the crystal's symmetry, so it could miss a gap that needs orbitals or charges to order, or atoms to pair.", "The remaining notes are on the crystal's structure and ground state.", "r²SCAN+rVV10 can give a metal moments that are too large, or that the real one lacks, and can choose the wrong order.", "r²SCAN puts the magnetic metals Cr, Fe and Co too low in energy beside many of their compounds, so this crystal's energy above the hull may be too high."], "caution": "Some of these results are doubtful; see the notes after them.", "values": {"band_gap_eV": 0.0}, "structure": {"cell": {"a": 8.177, "b": 7.254, "c": 6.506}, "sites": [["Fe", "4h", 0, 0.1238, 0.1255], ["Ti", "4e", 0.2854, 0, 0], ["Te", "4g", 0.25, 0.3147, 0.25], ["Te", "4h", 0, 0.2152, 0.7355]], "relaxed_in": "r²SCAN+rVV10", "starting_structure": "a calculated one from the Alexandria database"}, "ground_state": {"method": "r²SCAN+rVV10", "program": "dft", "energy_above_hull_meV_per_atom": 104, "band_gap_eV": 0.0, "band_gap_with_spin_orbit_eV": 0.0, "magnetic_order": "antiferromagnetic", "kind_of_order_is_decided_in_this_method": false}, "notes_on_the_results": {"notes": ["HSE06's state is the lower of two that were found with the d or f orbitals filled differently, by 2 meV per atom.", "The remaining notes are on the crystal's structure and ground state.", "The magnetic order is undecided, since the lowest states are too close to rank with confidence."]}, "run_times": {"this_property": ["HSE06 single point with band energies, 2 runs (32 atoms, 8 k-points, bands at 11 k-points, spin-polarised): 3.4 to 5.4 min each on 32 vCPUs (Intel Xeon).", "PBEsol+U single point, 5 runs (32 atoms, 4 k-points, spin-polarised): 1.8 to 12 min each on 4 vCPUs (Intel Xeon), summing to 33 min.", "PBEsol+U search for the lowest filling of the orbitals (32 atoms, 4 k-points, spin-polarised, light settings): 9.8 min on 16 vCPUs (Intel Xeon).", "PBEsol+U single point (32 atoms, 4 k-points, spin-polarised): 43 s on 4 vCPUs (Intel Xeon).", "Together these used 9.6 vCPU-hours."]}}